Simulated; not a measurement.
{"formula": "Pb2(SeO4)F2", "space_group": "C2/c", "property": "elastic stiffness", "method": {"name": "r²SCAN, from the stresses under strains of about 1% with the atoms relaxed, at 0 K", "program": "dft", "known_error": "In our tests of r²SCAN on semiconductors and insulators without moments, the bulk modulus was typically 6% from the measured one (167 crystals), and the shear modulus 4%, mostly too high (57)."}, "notes": ["The constants are the independent ones, in Voigt's notation, with x along a and y in the plane of a and b.", "The first three moduli are a polycrystal's, as Hill's means of Reuss's and Voigt's bounds, and they give the sound speeds and the Debye temperature. The hydrostatic bulk modulus is a single crystal's, in the limit of zero pressure. The minimum conductivity is Cahill's estimate of what vibrations alone would carry in the same solid fully disordered, at high temperature, and isn't the crystal's.", "An elastically stable crystal can still have unstable vibrations.", "The values leave out spin–orbit coupling.", "The remaining notes are on the crystal's structure and ground state.", "The gap in r²SCAN is typically 20 to 30% too narrow, by our tests.", "With spin–orbit coupling a gap in r²SCAN is usually too narrow, so it needn't be nearer the real one than the gap without."], "caution": "Some of these results are doubtful; see the notes after them.", "structure": {"cell": {"a": 14.172, "b": 4.613, "c": 8.825, "beta": 108.74}, "sites": [["Pb", "8f", 0.1606, 0.0108, 0.0781], ["Se", "4e", 0, 0.4592, 0.25], ["O", "8f", 0.0072, 0.2448, 0.4043], ["O", "8f", 0.1016, 0.3431, 0.7922], ["F", "8f", 0.2472, 0.4508, 0.6198]], "relaxed_in": "r²SCAN", "starting_structure": "a calculated one from the Open Quantum Materials Database"}, "values": {"bulk_modulus_GPa": 64.4, "shear_modulus_GPa": 17.6, "young_modulus_GPa": 48.4, "poisson_ratio": 0.37, "elastically_stable": true, "elastic_constants_GPa": {"C11": 87.9, "C12": 59.3, "C13": 51.3, "C22": 84.0, "C23": 45.9, "C33": 97.1, "C44": 26.1, "C55": 17.1, "C66": 22.2, "C15": -13.8, "C25": 3.2, "C35": 2.0, "C46": 4.6}, "density_g_per_cm3": 7.24, "hydrostatic_bulk_modulus_GPa": 64.2, "bulk_modulus_bounds_GPa": [64.2, 64.7], "shear_modulus_bounds_GPa": [14.6, 20.6], "universal_anisotropy_index": 2.0, "bulk_over_shear_modulus": 3.66, "young_moduli_along_x_y_z_GPa": [25.8, 33.4, 60.1], "linear_compressibilities_along_x_y_z_per_TPa": [5.33, 5.37, 4.89], "longitudinal_sound_speed_km_per_s": 3.48, "transverse_sound_speed_km_per_s": 1.56, "mean_sound_speed_km_per_s": 1.76, "debye_temperature_K": 212, "minimum_lattice_thermal_conductivity_W_per_m_K": 0.6}, "ground_state": {"method": "r²SCAN", "program": "dft", "energy_above_hull_meV_per_atom": 0, "magnetic_order": "none"}, "notes_on_the_results": {"notes": ["The crystal is so anisotropic that its polycrystal's shear modulus, and what follows from that, is only a rough guide."]}, "run_times": {"this_property": ["r²SCAN relaxation in a fixed cell for the elastic constants, 9 runs (18 atoms, 80 k-points): from 9 s (1 step) to 31 s (7 steps) on 16 vCPUs (AMD EPYC), summing to 2.8 min."]}}